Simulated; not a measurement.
{"property": "core-level binding energies and their shifts (XPS)", "surface": "bare Al(111)", "species": "What this step leaves on the surface.", "step": "Dissociative adsorption, on bare Al(111): N₂H₄ dissociates at a bond to H", "equation": "N₂H₄ → NHNH₂* + H*", "notation": "A star marks what is bound to the surface.", "molecules": ["N₂H₄, hydrazine"], "structure_from": "r²SCAN+rVV10 in our DFT code relaxed it, after a search with a learned potential. In that functional the step's energy is -1.24 eV, where a negative one is downhill. That doesn't show that the step occurs, and the product may have lower forms.", "series": ["Core levels after a step on several surfaces: N₂H₄ dissociates at a bond to H, changing the surface", "Core levels after a step on bare Al(111): HY dissociates at a bond to H, changing the molecule HY"], "slab": "The slab was cut from the bulk crystal, with 4 atomic layers. The lowest 2 are held at the bulk's places. Here its cell has 64 Al, 2 N and 4 H in all, on 1.10 nm², which makes 0.91 of the added species per nm².", "definition": "A binding energy is the energy that takes one electron out of that atom's core shell, with the other electrons relaxed and the nuclei held, as in the main line of an X-ray photoelectron spectrum (XPS). It counts from the Fermi level. For a shift from a gas, the clean face's work function is added. A shift is this line less the other, so that a positive one is a higher binding energy. Its initial-state part is the change in the depth of the shell's Kohn–Sham level without a hole, and its final-state part is the rest, which is negative where the hole is better screened. Satellites, multiplets and vibrations are left out.", "method": "Plane-wave PAW DFT in VASP 6.6.1, in r²SCAN, RPBE and PBEsol, all on that one structure, with a cutoff of 450 eV, real-space projectors, Gaussian smearing of 0.15 eV, a Γ-centred 3×3 mesh, and the Coulomb kernel cut off across the vacuum. The PAW files are Al_GW, N_GW and H. Each energy is the difference of two self-consistent total energies, with and without the hole (ΔSCF). The hole is spherical and has no spin, and the rest of the core is frozen. The runs have no spin. The electron goes to the Fermi level. Our own classical correction, for a charge and its mirror image with the calculated dipole, takes out the repulsion of the hole's periodic images. Charges are Bader's, from critic2, and count the hole's own. They're only a rough guide to a shift, since a hole makes its atom's basin swell, and the border between two atoms of one element moves easily. So a species' gain of Bader electrons overstates what the hole draws from the slab, most of all where its atom is bonded to the surface. A bond here is a distance within about 0.4 Å of the sum of two covalent radii.", "scale": "The calculation gives only differences, so each functional is made to match one measured line of each element, which no shift depends on: N 1s at 405.52 eV in NH3 gas (as given by Jana and Herbert, 2023); Al 2p3/2 at 72.7 eV from the Fermi level in aluminium (as given by Preobrajenski et al., 2021).", "known_errors": "Our lab check was on faces of metals, clean and with atoms or small molecules. r²SCAN missed 19 measured shifts of the substrate's own top atoms by 0.07 eV on average, or 20% of their mean size (RPBE by 0.06 eV and PBEsol by 0.06 eV), and by 0.1 at most, and had the right sign in 15 of the 15 of 0.2 eV or more. It missed 34 binding energies by 0.20 eV on average, or 0.05% (RPBE by 0.26 eV and PBEsol by 0.27 eV), and by 0.7 at most. In a change of those from one species or surface to another it missed by 0.29 eV, or 23% of the changes' mean size. That met our own marks. It had no case like this one, with such a species on this sort of substrate, so these values' errors may be larger. On the molecules by which we chose the PAW files, r²SCAN's shifts differed on average from those of all-electron PySCF, whose whole core relaxes, by 0.04 eV for N (1%; 8 molecules; 0.02 eV in the final-state part alone) and 0.15 eV for Al (6%; 6 molecules; 0.09 eV in the final-state part alone). In tests on Al, Cu or Ru, a line moved by 0.02 eV on average and 0.07 at most with the holes twice as far apart, at the same coverage (6 holes, in PBEsol); by 0.01 eV on average and 0.02 at most with a finer k-mesh (6 holes, in PBEsol); by 0.04 eV on average and 0.14 at most with a cutoff of 600 eV and exact projectors (6 holes, in r²SCAN). At the top of a tall species the holes' distance moved one by 0.11 eV. No thicker slab of a metal was tested. No shift of a surface species from a free molecule was checked against measurements, and such a one also has the error of the face's vacuum level. The lines are for this coverage, and include the field of the species in the other cells. In three PBEsol tests outside metals, a quarter of the coverage moved a line by 0.14 to 0.37 eV, or 14 to 27% of the species' change to the vacuum level. A line also depends on its structure: bonds 0.02 Å shorter moved one molecule's Hf 4f by 0.22 eV.", "substrate": {"about": "Its own lines are of a hole in a supercell of 64 atoms of the bulk crystal, at the slab's calculated lattice. The scales' crystals have lattices of their own, so even a pure metal's line can differ a little from the one that sets its scale.", "binding_energy_eV": {"Al 2p3/2": {"r²SCAN": 72.65, "RPBE": 72.64, "PBEsol": 72.64}}, "clean_face's_work_function_eV": {"r²SCAN": 4.07, "RPBE": 3.97, "PBEsol": 4.1}, "work_function_with_the_species_in_r²SCAN_eV": 3.42}, "lines": [{"line": "N 1s", "atom": "N1", "which_is": "N in H3N2, bonded to H and N, and to 2 Al of the surface", "atoms_like_it_with_itself": 1, "bond_lengths_ang": {"H": [1.02], "N": [1.46], "surface Al": [2.03, 2.04]}, "height_over_the_clean_face's_outermost_heavy_atom_ang": 1.4, "binding_energy_eV": {"r²SCAN": 399.95, "RPBE": 399.86, "PBEsol": 400.0}, "shifts": [{"from": "free N2H4's N bonded to 2 H and N", "eV": {"r²SCAN": -1.94, "RPBE": -2.1, "PBEsol": -1.91}, "initial-state_part_in_r²SCAN_eV": 2.04, "final-state_part_in_r²SCAN_eV": -3.98}], "in_r²SCAN": {"bader_charge_without_and_with_the_hole_e": [-1.27, -1.13], "species'_gain_of_bader_electrons_with_the_hole": 0.46, "correction_for_the_hole's_images_already_included_eV": 0.0}}, {"line": "N 1s", "atom": "N2", "which_is": "N in H3N2, bonded to 2 H and N, and to Al of the surface", "atoms_like_it_with_itself": 1, "bond_lengths_ang": {"H": [1.02, 1.03], "N": [1.46], "surface Al": [2.05]}, "height_over_the_clean_face's_outermost_heavy_atom_ang": 1.8, "binding_energy_eV": {"r²SCAN": 401.07, "RPBE": 400.97, "PBEsol": 401.03}, "shifts": [{"from": "free N2H4's N bonded to 2 H and N", "eV": {"r²SCAN": -0.82, "RPBE": -0.99, "PBEsol": -0.87}, "initial-state_part_in_r²SCAN_eV": 2.83, "final-state_part_in_r²SCAN_eV": -3.65}], "in_r²SCAN": {"bader_charge_without_and_with_the_hole_e": [-1.04, -1.13], "species'_gain_of_bader_electrons_with_the_hole": 0.55, "correction_for_the_hole's_images_already_included_eV": 0.0}}, {"line": "Al 2p3/2", "atom": "Al3", "which_is": "surface Al bonded to 7 Al, and to N of the species", "atoms_like_it_with_itself": 1, "bond_lengths_ang": {"Al": "2.68 to 2.92", "species N": [2.05]}, "height_over_the_clean_face's_outermost_heavy_atom_ang": 0.0, "binding_energy_eV": {"r²SCAN": 72.92, "RPBE": 72.95, "PBEsol": 72.95}, "shifts": [{"from": "the substrate's own line", "eV": {"r²SCAN": 0.27, "RPBE": 0.3, "PBEsol": 0.3}, "initial-state_part_in_r²SCAN_eV": 0.24, "final-state_part_in_r²SCAN_eV": 0.03}], "in_r²SCAN": {"bader_charge_without_and_with_the_hole_e": [0.31, -1.08], "correction_for_the_hole's_images_already_included_eV": 0.0}}, {"line": "Al 2p3/2", "atom": "Al4", "which_is": "surface Al bonded to H and 9 Al", "atoms_like_it_with_itself": 1, "bond_lengths_ang": {"H": [1.65], "Al": "2.80 to 3.00"}, "height_over_the_clean_face's_outermost_heavy_atom_ang": 0.2, "binding_energy_eV": {"r²SCAN": 72.62, "RPBE": 72.65, "PBEsol": 72.66}, "shifts": [{"from": "the substrate's own line", "eV": {"r²SCAN": -0.03, "RPBE": 0.01, "PBEsol": 0.01}, "initial-state_part_in_r²SCAN_eV": -0.14, "final-state_part_in_r²SCAN_eV": 0.11}], "in_r²SCAN": {"bader_charge_without_and_with_the_hole_e": [0.75, -0.62], "correction_for_the_hole's_images_already_included_eV": 0.0}}, {"line": "Al 2p3/2", "atom": "Al5", "which_is": "surface Al bonded to 8 Al, and to N of the species", "atoms_like_it_with_itself": 2, "bond_lengths_ang": {"Al": "2.73 to 2.91", "species N": [2.03]}, "height_over_the_clean_face's_outermost_heavy_atom_ang": 0.0, "binding_energy_eV": {"r²SCAN": 73.0, "RPBE": 73.02, "PBEsol": 73.02}, "shifts": [{"from": "the substrate's own line", "eV": {"r²SCAN": 0.35, "RPBE": 0.37, "PBEsol": 0.37}, "initial-state_part_in_r²SCAN_eV": 0.32, "final-state_part_in_r²SCAN_eV": 0.03}], "in_r²SCAN": {"bader_charge_without_and_with_the_hole_e": [0.42, -0.89], "range_of_the_like_atoms'_initial-state_shifts_from_this_one_eV": [0.0, 0.05], "correction_for_the_hole's_images_already_included_eV": 0.0}}], "agreement_of_the_functionals": {"shifts_whose_sign_they_agree_on": 4, "shifts_whose_sign_they_disagree_on": 0, "other_shifts_within_0.1_eV_of_zero_in_one_or_more": 1, "their_mean_span": "0.09 eV, or 14% of the shifts' mean size"}, "clean_face's_top_atoms'_binding_energies_in_r²SCAN_eV": ["Al bonded to 9 Al, 0.0 Å deep: 72.58", "Al bonded to 12 Al, 2.3 Å deep: 72.63"], "structure": {"about": "In Å, with z along the outward normal. The atoms with lines are numbered, and the rest of the species and the slab's nearest atoms follow.", "cell_ang": [[11.281, 0.0, 0.0], [-5.641, 9.77, 0.0], [0.0, 0.0, 20.0]], "atoms": ["N1 0.00 0.00 0.00", "N2 -0.03 -1.40 0.42", "Al3 0.06 -2.34 -1.40", "Al4 -2.84 -2.10 -1.16", "Al5 -1.43 0.43 -1.38", "H -0.02 0.61 0.82", "H -0.93 -1.61 0.87", "H 0.76 -1.60 1.04", "H -2.63 -2.01 0.47", "Al 1.47 0.40 -1.35", "Al 1.47 -4.61 -1.40", "Al -1.41 -4.61 -1.43", "Al -2.79 2.80 -1.39", "Al 0.02 -3.75 -3.76", "Al -4.21 0.37 -1.41", "Al -1.39 -1.30 -3.58", "Al 0.02 1.14 -3.67", "Al -4.22 -4.53 -1.42", "Al -5.63 -2.08 -1.41", "Al 2.86 -2.10 -1.43", "Al -2.80 1.16 -3.74", "Al 1.40 -1.27 -3.66", "Al 0.02 2.88 -1.48", "Al -4.19 -1.28 -3.70", "Al -2.80 -3.70 -3.70"]}, "run_times": ["the ground state of a slab in VASP, in PBEsol and then RPBE and then r²SCAN (70 atoms): 393 s on 16 vCPUs (Intel Xeon).", "a core hole of a slab in VASP, in PBEsol and then RPBE and then r²SCAN, 5 runs (70 atoms): 498 to 977 s each on 16 vCPUs (AMD EPYC)."]}